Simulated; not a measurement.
{"formula": "Nb4SnC2Sb", "space_group": "P-6m2", "property": "optical response and colour of a metal", "method": {"name": "r²SCAN", "program": "dft", "known_error": "In our tests on 21 metals, its reflectance near 633 nm missed the measured one by 4 percentage points in the median, but by 19 to 28 in copper, TiN and AuAl₂, and in an earlier test by 38 in VN."}, "notes": ["The spectrum is that of independent particles, without local fields or spin–orbit coupling. The free electrons' damping isn't calculated, but taken as 0.1 eV. The transitions between bands are smeared by 0.1 eV, and their lifetimes, which would smooth peaks and dips, are left out.", "A reflectance is a flat surface's at normal incidence, and the colour is that of its mirror reflection in daylight. They and ε are means over polarisations. The film is free-standing and has that mean ε, and the sunlight is AM1.5G. The sphere is far smaller than the wavelength, and a value for a range is a mean over photon energy.", "The lowest plasmon is taken as the first energy at which ε₁ rises through zero with an ε₂ under 2, or under 5 if that zero is sharp. The strongest peak of energy loss can lie far higher. Over 8 eV ε₁ often grazes zero, so the plasmon can be many eV wide, and another zero could have counted. Its energy hasn't been tested against measurement."], "values": {"unscreened_plasma_energy_of_free_electrons_eV": 4.93, "least_unscreened_plasma_energy_over_polarisations_eV": 3.94, "polarisation_of_plasmon_and_onset": "across c", "lowest_plasmon_eV": 18.9, "interband_onset_eV": null, "reflectance_percent": {"450 nm": 48, "550 nm": 51, "633 nm": 54, "650 nm": 56}, "permittivity_at_633_nm": {"ε1": -3.0, "ε2": 20}, "interband_ε2": {"0.5 eV": 56, "0.75 eV": 42, "1 eV": 43, "1.25 eV": 34, "1.5 eV": 29, "2 eV": 19, "3 eV": 14, "5 eV": 13}, "plasmonic_quality_−ε1/ε2_at_633_nm": 0.15, "colour_CIELAB": {"L*": 77, "a*": 0, "b*": 3, "C*": 4}, "sunlight_absorbed_by_an_opaque_piece_percent": 40, "daylight_through_a_10_nm_film_percent": 26, "width_of_hyperbolic_range_eV": 0.0, "absorption_of_a_small_sphere_in_water_um2_per_um3": {"400 to 700 nm": 15, "700 to 1350 nm": 4.6}, "mean_interband_ε2_from_800_to_2500_nm": 40}, "structure": {"cell": {"a": 3.311, "c": 13.428}, "sites": [["Nb", "2g", 0, 0, 0.337], ["Nb", "2h", "1/3", "2/3", 0.1704], ["Sn", "1a", 0, 0, 0], ["C", "2i", "2/3", "1/3", 0.2538], ["Sb", "1d", "1/3", "2/3", 0.5]], "relaxed_in": "r²SCAN", "starting_structure": "a calculated one from the Open Quantum Materials Database"}, "ground_state": {"method": "r²SCAN", "program": "dft", "energy_above_hull_meV_per_atom": 35, "magnetic_order": "none"}, "notes_on_the_results": {"notes": ["The free electrons' plasma energy is 4.93 eV (5.4 across c and 3.9 along c). The plasmon is given for light polarised across c, where the crystal conducts best. That polarisation's ε₁ first rises through zero at 2.01 eV, but with an ε₂ of 13 that is too damped to count as a plasmon. The lowest zero that is sharp, or has little loss, is the plasmon at 18.90 eV.", "For light polarised across c, the ε₂ of the transitions between bands is already over 1 at 0.3 eV, the lowest energy that is looked at, so no onset is given. A clear window, in which it stays under 1 just above the plasmon, is looked for only where the plasmon lies under 5 eV.", "At 633 nm, by axis, ε is −1.1 + 13i across c and −6.7 + 32i along c. Depending on the polarisation, it reflects 49% across c and 65% along c, a contrast of 16 points.", "The absorption of a small sphere of it in water has no strong, clear peak between 0.5 and 5 eV, but rises to 36 μm² per μm³ by 5 eV. The sphere's plasmon needs ε₁ near −3.5 and a small ε₂.", "From 2.02 eV to 3.58 eV, ε₁ is negative for one polarisation and positive for another, and that is the widest of several such stretches. But to count as hyperbolic it has to be larger in size than ε₂ in both, and no such range is 0.05 eV wide. Within that stretch it comes nearest at 3.24 eV, where ε is 5.9 + 15i across c and −4.1 + 11i along c."]}, "run_times": {"this_property": ["r²SCAN single point with independent-particle optics (8 atoms, 676 k-points, 105 bands, k·p interpolation between the k-points): 85 s on 4 vCPUs (AMD EPYC)."]}}